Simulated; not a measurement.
{"formula": "Y5Co2Sb", "space_group": "Fmmm", "property": "magnetic moments under pressure", "method": {"name": "r²SCAN, from cells of slightly less and more volume with the shape and atoms relaxed, at 0 K", "program": "dft", "known_error": "In our tests of r²SCAN on three strongly magnetic metals, the net moment's fall with pressure was within 12% of the measured one in two of them, but three times too small in YFe₂, and in 29 crystals whose d ln m/d ln V was 1 or more, another meta-GGA found no magnetic order in half, and typically differed by a factor of two in the rest."}, "notes": ["The values leave out spin–orbit coupling.", "The remaining notes are on the crystal's structure and ground state.", "r²SCAN puts the magnetic metals Cr, Fe and Co too low in energy beside many of their compounds, so one that has been made can seem unstable, most of all where that element is among its competing phases.", "r²SCAN can give a metal moments that are too large, or that the real one lacks, and can choose the wrong order."], "caution": "The crystal's structure or ground state is in some doubt; see the notes after the results.", "values": {"log_moment_slope_with_log_volume": 1.4, "hydrostatic_bulk_modulus_GPa": 60.2}, "structure": {"cell": {"a": 10.81, "b": 10.89, "c": 13.487}, "sites": [["Y", "8e", 0.25, 0.25, 0], ["Y", "16m", 0, 0.16, 0.142], ["Y", "16n", 0.1567, 0, 0.3679], ["Co", "8g", 0.106, 0, 0], ["Co", "8h", 0, 0.3623, 0], ["Sb", "8f", 0.25, 0.25, 0.25]], "relaxed_in": "r²SCAN", "starting_structure": "a calculated one, made by putting other elements into a structure from the Materials Project or the Crystallography Open Database and relaxing it with the learned potential PET-OMat"}, "ground_state": {"method": "r²SCAN", "program": "dft", "energy_above_hull_meV_per_atom": 39, "magnetic_order": "antiferromagnetic"}, "notes_on_the_results": {"notes": ["With 2% less and more volume (steps of 0.02 in ln V), and the shape and atoms relaxed, in the same magnetic order, the pressure changes by +1.25 and −1.16 GPa, which is a bulk modulus of 60.2 GPa. Each 1% of volume changes a by 0.24%, b by 0.30% and c by 0.47%.", "The integral of the spin density's size, which is 0.67 μB per atom, changes by −2.84% when squeezed and by +2.76% when stretched, so d ln m/d ln V is 1.40.", "The remaining notes are on the crystal's structure and ground state.", "The crystal's relaxation began in space group I4/mcm with 16 atoms in the primitive cell, and didn't keep that symmetry.", "Against the structure on which the magnetic orders were first compared, the lowest one's relaxation strains the crystal by up to 1.2% and shifts atoms by up to 0.28 Å."]}, "run_times": {"this_property": ["r²SCAN relaxation in a fixed cell, 8 runs (32 atoms, 128 k-points, spin-polarised): from 2.4 min (3 steps) to 7.8 min (1 step) on 16 vCPUs, summing to 43 min."]}}